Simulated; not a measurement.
{"material": "amorphous Al₀.₅Y₀.₅O₁.₀₉N₀.₂₇ on GaN", "family": "amorphous insulators on GaN and silicon carbide", "design": {"channel": "GaN", "host": "Y", "guest": "Al", "share": 0.5, "nitrogen": 0.2}, "what": "one cell of amorphous Al₀.₅Y₀.₅O₁.₀₉N₀.₂₇", "formula": "Al23Y23N12O51", "method": "Quenched from the melt with the learned potential PET-MAD, which also gave the vibrations, and relaxed with its cell in r²SCAN (our DFT code). The gap with vibrations is from one snapshot, so its difference from the gap at rest is noisy. A gap is at Γ. It passes over one filled level for every 20 anions, and up to as many empty ones that are spread over fewer than ten atoms. The optical permittivity is from r²SCAN in VASP.", "check_against_measurements": {"summary": "Barriers for holes were compared with 18 photoemission values from three groups, mostly of simple oxides on GaN. A change of insulator within one group's values was 0.63 eV off, against 1.03 eV for predicting no change, but among the metal oxides alone it was hardly better than predicting no change. Barriers for electrons failed the same check (1.6 eV off, no better than no change), and oxynitrides, the interface's own dipole and the other properties are unchecked.", "properties": {"barrier for holes": {"bar": "missed, with an error in a change of 0.63 eV, where 0.5 was allowed and predicting no change gives 1.03", "least_change_taken_as_resolved": "0.65 eV"}}, "failed": {"barrier for electrons": "an error in a change of 1.63 eV, against a bar of 0.50 and 1.60 for predicting no change"}}, "known_limit": "Against 12 measured cases on GaN and SiC, ten of this method's conduction edges were within about 0.8 eV, as often high as low. MgO's was about 3 eV too low, and that of an oxide of Al and Ti 1.5 eV too high. So a change in the barrier for electrons between insulators was no better than predicting none.", "caveats": ["By our own rule, a cell is partly crystallised if its cations' strongest Bragg peak is over half a perfect crystal's. Glassy ones have 0.15 to 0.4 of it, and some lie between.", "The hybrid's gaps of these glasses can miss those of real films by about 2 eV either way. Silica's is 9.9 eV against a measured 8.9 (Afanas'ev and Stesmans, 2000), and MgO's barriers on GaN are 2.3 eV for holes and 0.1 for electrons, against a measured 1.2 and 2.8 (Supardan and colleagues, 2019)."], "quench_ps": 13.8, "partly_crystallised": false, "density_g_cm3": 4.109, "optical_permittivity_zz": 3.669, "gap_ev": {"r2scan": 3.234, "hse06": 4.066, "dielectric_dependent_pbe0": 4.976, "dielectric_dependent_pbe0_with_vibrations": 4.57}, "cations": {"Al": {"anions_around": 4.13, "median_bond_angstrom": 1.805}, "Y": {"anions_around": 6.043, "median_bond_angstrom": 2.285}}, "largest_force_left_ev_angstrom": 0.023, "structure_from_learned_potential": {"lattice_angstrom": [[11.407, 0.0, 0.0], [0.0, 11.407, 0.0], [0.0, 0.0, 11.407]], "sites_fractional": [["O", 0.9959, 0.2732, 0.76], ["O", 0.8994, 0.244, 0.1022], ["O", 0.7144, 0.6029, 0.3523], ["Y", 0.795, 0.0022, 0.9043], ["N", 0.6152, 0.7376, 0.0891], ["O", 0.5969, 0.9221, 0.8725], ["Y", 0.6531, 0.7234, 0.8997], ["Y", 0.0034, 0.249, 0.9519], ["Al", 0.3447, 0.0132, 0.3245], ["O", 0.3481, 0.1662, 0.3059], ["Al", 0.4938, 0.6402, 0.1179], ["O", 0.6337, 0.1453, 0.3184], ["N", 0.8483, 0.7647, 0.2115], ["Y", 0.6732, 0.5001, 0.7135], ["Y", 0.201, 0.2556, 0.2029], ["O", 0.8521, 0.4951, 0.6468], ["Al", 0.2429, 0.9873, 0.7275], ["Y", 0.3174, 0.7056, 0.3854], ["N", 0.1669, 0.1751, 0.0322], ["O", 0.205, 0.4949, 0.6321], ["Al", 0.8793, 0.5451, 0.9798], ["Al", 0.3755, 0.8619, 0.1781], ["Al", 0.1086, 0.0176, 0.9874], ["Y", 0.7776, 0.1255, 0.1951], ["O", 0.4538, 0.5705, 0.4253], ["N", 0.2127, 0.6447, 0.8218], ["Al", 0.9048, 0.3625, 0.201], ["O", 0.3612, 0.3341, 0.1174], ["O", 0.1086, 0.8499, 0.95], ["N", 0.8589, 0.2848, 0.3336], ["Al", 0.7628, 0.8589, 0.6453], ["O", 0.0415, 0.9784, 0.1293], ["O", 0.03, 0.663, 0.6461], ["O", 0.7088, 0.3099, 0.6547], ["Y", 0.5087, 0.2616, 0.2251], ["O", 0.2982, 0.7079, 0.577], ["Al", 0.4298, 0.4347, 0.0205], ["N", 0.7034, 0.9805, 0.0768], ["O", 0.9913, 0.9261, 0.3585], ["Al", 0.0791, 0.5422, 0.2703], ["N", 0.5504, 0.1468, 0.5651], ["O", 0.0641, 0.3993, 0.2087], ["O", 0.4116, 0.8906, 0.0325], ["Y", 0.3271, 0.1892, 0.9213], ["Al", 0.9874, 0.2377, 0.4185], ["Al", 0.4566, 0.4289, 0.4812], ["Al", 0.5504, 0.9715, 0.019], ["O", 0.093, 0.1435, 0.3329], ["O", 0.5457, 0.4907, 0.1292], ["O", 0.553, 0.3852, 0.9327], ["Y", 0.0198, 0.4474, 0.7057], ["N", 0.8529, 0.9768, 0.7095], ["Al", 0.1836, 0.6521, 0.6622], ["Y", 0.0155, 0.7845, 0.1095], ["O", 0.3116, 0.1202, 0.6946], ["O", 0.6125, 0.8967, 0.6187], ["Y", 0.2944, 0.8113, 0.9008], ["Y", 0.8469, 0.1803, 0.7029], ["O", 0.3847, 0.5869, 0.0073], ["O", 0.003, 0.4635, 0.9196], ["O", 0.3058, 0.3932, 0.9044], ["O", 0.4721, 0.9581, 0.2528], ["Y", 0.4812, 0.753, 0.6276], ["Al", 0.6031, 0.2279, 0.9426], ["O", 0.3183, 0.3605, 0.4559], ["O", 0.5169, 0.2018, 0.8058], ["O", 0.9767, 0.0605, 0.9153], ["O", 0.7302, 0.9324, 0.3064], ["O", 0.1862, 0.554, 0.3814], ["Y", 0.8569, 0.6255, 0.5102], ["O", 0.12, 0.6269, 0.146], ["Al", 0.855, 0.852, 0.3505], ["Y", 0.7019, 0.2659, 0.4504], ["O", 0.3682, 0.8862, 0.7354], ["O", 0.1184, 0.9139, 0.6794], ["Y", 0.3722, 0.5055, 0.7666], ["O", 0.7861, 0.7524, 0.7606], ["O", 0.9187, 0.1474, 0.5263], ["O", 0.3917, 0.7121, 0.2091], ["Y", 0.5107, 0.024, 0.7249], ["Y", 0.5794, 0.9747, 0.4239], ["O", 0.5525, 0.3585, 0.3838], ["N", 0.8237, 0.4893, 0.1263], ["Al", 0.7111, 0.8448, 0.1653], ["N", 0.2395, 0.9085, 0.2639], ["Y", 0.3616, 0.1782, 0.5184], ["O", 0.2388, 0.0102, 0.8831], ["O", 0.0665, 0.3508, 0.4957], ["O", 0.4971, 0.1231, 0.012], ["O", 0.7351, 0.5262, 0.9153], ["O", 0.9229, 0.6931, 0.9604], ["Al", 0.0976, 0.9944, 0.2716], ["Al", 0.1914, 0.438, 0.4865], ["Y", 0.1794, 0.5375, 0.9811], ["Al", 0.5907, 0.6449, 0.4264], ["O", 0.66, 0.2789, 0.0912], ["Al", 0.5592, 0.2686, 0.6713], ["O", 0.5196, 0.6388, 0.7835], ["Y", 0.9881, 0.7872, 0.7955], ["O", 0.5139, 0.7806, 0.4323], ["O", 0.3758, 0.9941, 0.4723], ["O", 0.9447, 0.5776, 0.3355], ["Y", 0.9795, 0.9651, 0.5537], ["Al", 0.8186, 0.6085, 0.2397], ["O", 0.7389, 0.1779, 0.8766], ["N", 0.842, 0.8199, 0.5084], ["Al", 0.6749, 0.4381, 0.0509], ["N", 0.4885, 0.4097, 0.6389], ["O", 0.6484, 0.6301, 0.571]]}, "structure_after_r2scan": {"lattice_angstrom": [[11.074, 0.121, -0.039], [0.121, 11.642, -0.202], [-0.039, -0.202, 11.445]], "sites_fractional": [["O", 0.0094, 0.2678, 0.7548], ["O", 0.904, 0.2494, 0.0995], ["O", 0.7149, 0.613, 0.346], ["Y", 0.798, 0.9928, 0.8891], ["N", 0.6256, 0.7236, 0.0827], ["O", 0.59, 0.9271, 0.8678], ["Y", 0.6568, 0.729, 0.895], ["Y", 0.004, 0.2461, 0.9456], ["Al", 0.3231, 0.0126, 0.3261], ["O", 0.341, 0.161, 0.3088], ["Al", 0.4955, 0.6395, 0.1142], ["O", 0.6512, 0.1294, 0.3205], ["N", 0.8595, 0.7625, 0.2092], ["Y", 0.6784, 0.4999, 0.7017], ["Y", 0.2007, 0.2547, 0.1999], ["O", 0.8551, 0.4808, 0.6224], ["Al", 0.235, 0.9892, 0.7312], ["Y", 0.3175, 0.6923, 0.3785], ["N", 0.1664, 0.1696, 0.0328], ["O", 0.2131, 0.4912, 0.6343], ["Al", 0.8815, 0.5413, 0.9706], ["Al", 0.3694, 0.864, 0.1772], ["Al", 0.1076, 0.0172, 0.9898], ["Y", 0.7944, 0.1238, 0.1828], ["O", 0.4579, 0.563, 0.4279], ["N", 0.2098, 0.655, 0.8175], ["Al", 0.9082, 0.3676, 0.1983], ["O", 0.3677, 0.3231, 0.1214], ["O", 0.1197, 0.8532, 0.9638], ["N", 0.8648, 0.294, 0.3291], ["Al", 0.7616, 0.8663, 0.6444], ["O", 0.0143, 0.9931, 0.1272], ["O", 0.0252, 0.6505, 0.6463], ["O", 0.7037, 0.3087, 0.6541], ["Y", 0.5084, 0.242, 0.2415], ["O", 0.2858, 0.7089, 0.5674], ["Al", 0.4246, 0.4304, 0.0312], ["N", 0.71, 0.9696, 0.0737], ["O", 0.9689, 0.9462, 0.3569], ["Al", 0.0857, 0.5405, 0.2691], ["N", 0.5328, 0.1495, 0.5639], ["O", 0.0697, 0.4054, 0.1963], ["O", 0.4185, 0.8915, 0.0365], ["Y", 0.3251, 0.1897, 0.9184], ["Al", 0.9897, 0.2426, 0.4194], ["Al", 0.4657, 0.4243, 0.4826], ["Al", 0.5526, 0.9763, 0.0147], ["O", 0.0928, 0.1472, 0.3337], ["O", 0.5355, 0.4932, 0.1467], ["O", 0.5674, 0.3861, 0.9533], ["Y", 0.0231, 0.4366, 0.6984], ["N", 0.8178, 0.0075, 0.6863], ["Al", 0.1835, 0.6441, 0.6563], ["Y", 0.0354, 0.7922, 0.1259], ["O", 0.301, 0.1218, 0.7043], ["O", 0.6043, 0.8917, 0.6142], ["Y", 0.3092, 0.8175, 0.8948], ["Y", 0.8424, 0.1903, 0.7099], ["O", 0.3854, 0.5811, 0.0043], ["O", 0.0046, 0.45, 0.9145], ["O", 0.3045, 0.3937, 0.9121], ["O", 0.4585, 0.9586, 0.2613], ["Y", 0.4709, 0.7545, 0.6255], ["Al", 0.607, 0.2288, 0.9473], ["O", 0.3275, 0.3553, 0.4511], ["O", 0.5191, 0.2108, 0.8075], ["O", 0.9802, 0.0562, 0.9023], ["O", 0.7049, 0.8972, 0.3113], ["O", 0.1872, 0.5452, 0.387], ["Y", 0.8636, 0.622, 0.5042], ["O", 0.1393, 0.6325, 0.1639], ["Al", 0.8481, 0.8466, 0.3541], ["Y", 0.7185, 0.2509, 0.4525], ["O", 0.3659, 0.8916, 0.7278], ["O", 0.1051, 0.9162, 0.6882], ["Y", 0.3748, 0.5102, 0.7823], ["O", 0.8076, 0.8011, 0.7858], ["O", 0.9124, 0.1621, 0.5237], ["O", 0.3919, 0.7181, 0.2035], ["Y", 0.5111, 0.0294, 0.7207], ["Y", 0.567, 0.9706, 0.425], ["O", 0.568, 0.3517, 0.3884], ["N", 0.8172, 0.4881, 0.1161], ["Al", 0.7125, 0.837, 0.1617], ["N", 0.2197, 0.9135, 0.2478], ["Y", 0.3389, 0.1766, 0.5241], ["O", 0.2428, 0.0068, 0.8862], ["O", 0.077, 0.3462, 0.5005], ["O", 0.5004, 0.1237, 0.0078], ["O", 0.76, 0.559, 0.8725], ["O", 0.9732, 0.6681, 0.9727], ["Al", 0.0782, 0.0057, 0.268], ["Al", 0.1998, 0.4349, 0.4876], ["Y", 0.1639, 0.5537, 0.9819], ["Al", 0.5904, 0.6462, 0.4272], ["O", 0.6585, 0.2695, 0.1103], ["Al", 0.5504, 0.2723, 0.6702], ["O", 0.5109, 0.653, 0.7851], ["Y", 0.0128, 0.7712, 0.8071], ["O", 0.5001, 0.7745, 0.4326], ["O", 0.3484, 0.9966, 0.4741], ["O", 0.9436, 0.5712, 0.3265], ["Y", 0.969, 0.9764, 0.5568], ["Al", 0.8175, 0.6127, 0.2308], ["O", 0.7493, 0.1794, 0.8899], ["N", 0.85, 0.8175, 0.5132], ["Al", 0.6649, 0.4225, 0.0851], ["N", 0.4871, 0.4172, 0.6439], ["O", 0.6547, 0.6362, 0.5715]]}, "run_times": ["r²SCAN and HSE06 on the channel's crystal in our DFT code (4 atoms): 11 s on 16 vCPUs (Intel Xeon).", "melt, quench and vibrations of the glass with PET-MAD, 6 runs (109 atoms): 2,263 to 2,664 s each on 4 vCPUs (AMD EPYC).", "r²SCAN relaxation of the glass in our DFT code, 6 runs (109 atoms): 154 to 628 s each on 16 vCPUs (AMD EPYC, Intel Xeon).", "levels of the glass in our DFT code, once with HSE06 and twice with dielectric-dependent PBE0, 6 runs (109 atoms): 159 to 283 s each on 16 vCPUs (AMD EPYC).", "melt and quench of the insulator on the channel with PET-MAD, 10 runs (294 atoms): 724 to 4,471 s each on 16 vCPUs (AMD EPYC, Intel Xeon).", "r²SCAN relaxation of the stack in our DFT code, 10 runs (384 atoms): 407 to 1,516 s each on 16 vCPUs (AMD EPYC, Intel Xeon)."]}